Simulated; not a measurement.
{"formula": "ZnTe", "space_group": "P6_3mc", "property": "point defect", "of": {"defect": "Te on Zn's site"}, "method": {"name": "HSE06 supercell at one k-point, with the atoms held where r²SCAN+rVV10 left them after a search in PBEsol, and corrected for its size", "program": "VASP 6.6.1, with our DFT code for the band gap and the permittivities, and pydefect 0.10.1 for the correction", "known_error": "This sort of defect wasn't checked systematically, but donors' levels deeper than 0.1 eV were 0.3 eV from measured ones on average, and anion vacancies' 0.5 eV."}, "notes": ["Charges from +4 to −2 were calculated, in a supercell of 48 atoms whose images lie 11.1 Å apart. There, at one mean-value k-point, away from Γ, VASP relaxed 27 defect structures with PBEsol, and then, with r²SCAN+rVV10, the best at each charge that the defect held. A relaxation stops, often at its first step in the second functional, once it is predicted to gain under 4 meV more in the first or 8 meV in the second, and that gain is counted. One that runs out of steps may have up to 50 meV left. The size correction (after Kumagai and Oba) uses a static permittivity of 9.8 to 10.3 by axis.", "Only the nearest neighbours are listed, so longer bonds may be left out.", "The remaining notes are on the crystal's structure and ground state.", "A real form can lie above another if it is made at high pressure or temperature. DFT can also misrank two forms, as r²SCAN puts rutile above anatase, and hcp Co above bcc.", "The gap in r²SCAN+rVV10 is typically 20 to 30% too narrow, by our tests.", "With spin–orbit coupling a gap in r²SCAN+rVV10 is usually too narrow, so it needn't be nearer the real one than the gap without."], "caution": "Some of these results are doubtful; see the notes after them.", "structure": {"cell": {"a": 4.288, "c": 7.065}, "sites": [["Zn", "2b", "1/3", "2/3", 0], ["Te", "2b", "1/3", "2/3", 0.3732]], "relaxed_in": "r²SCAN+rVV10", "starting_structure": "a measured one from the Crystallography Open Database"}, "values": {"host_band_gap_eV": 2.34, "stable_charges": [2, 1, 0, -1, -2], "transition_levels": [{"charges": "+2/+1", "above_valence_band_eV": 0.11, "below_conduction_band_eV": 2.24}, {"charges": "+1/0", "above_valence_band_eV": 0.41, "below_conduction_band_eV": 1.93}, {"charges": "0/-1", "above_valence_band_eV": 1.54, "below_conduction_band_eV": 0.81}, {"charges": "-1/-2", "above_valence_band_eV": 1.54, "below_conduction_band_eV": 0.8}]}, "ground_state": {"method": "r²SCAN+rVV10", "program": "our DFT code", "energy_above_hull_meV_per_atom": 6, "magnetic_order": "none"}, "notes_on_the_results": {"notes": ["VASP then ran HSE06 on five of the defect's structures and on the perfect cell, with the atoms held. Those are the states that were stable in r²SCAN or might become so, and the hybrid hasn't tested any other charge. The valence-band top is the perfect cell's highest level, moved by r²SCAN's step from its k-point to the true top, and the gap of 2.3 eV is HSE06's by our DFT code. These values leave out spin–orbit coupling, which narrows the ground state's gap by 0.28 eV.", "As the Fermi level rises through the gap, the defect's charge goes from +2 to +1, then 0, then −1, then −2. (+2/+1) lies 0.11 eV above the valence-band top and 2.24 eV below the conduction-band bottom. (+1/0) lies 0.41 eV above the valence-band top and 1.93 eV below the conduction-band bottom. (0/−1) lies 1.54 eV above the valence-band top and 0.81 eV below the conduction-band bottom. (−1/−2) lies 1.54 eV above the valence-band top and 0.80 eV below the conduction-band bottom.", "Counting from the valence-band top, the study from r²SCAN+rVV10's energies, in the same gap, has (+2/+1) at 0.07 eV; (+1/0) at 0.46 eV; (0/−1) at 1.45 eV; (−1/−2) at 1.51 eV.", "At a charge of +2, it has 4 Te at 2.90 to 2.93 Å, where Zn had 4 Te at 2.63 Å. At a charge of +1, with one unpaired electron and 85% of the atoms' spin on two Te, it has 4 Te at 2.88 to 3.32 Å, where Zn had 4 Te at 2.63 Å, and lies 0.7 Å off the site. At a charge of 0, it has 3 Te at 2.87 to 2.89 Å, where Zn had 4 Te at 2.63 Å (of which 1 Te is now 3.58 Å away), and lies 1.0 Å off the site. At a charge of −1, with one unpaired electron and 57% of the atoms' spin on one Te, it has 3 Te at 2.85 to 3.26 Å and 2 Zn at 3.30 to 3.35 Å, where Zn had 4 Te at 2.63 Å (of which 1 Te is now 3.59 Å away), and lies 1.3 Å off the site, and one Te atom has moved 0.9 Å away from the defect's site. At a charge of −2, it has 1 Zn at 2.59 Å and 2 Te at 2.73 to 3.06 Å, where Zn had 4 Te at 2.63 Å (of which 2 Te are now 3.63 to 3.73 Å away), and lies 1.7 Å off the site, and one Te atom has moved 1.3 Å away from the defect's site.", "That near the valence-band top, and at so high a charge, (+2/+1) may not lie in the gap at all, given the error of the correction for the cell's size.", "The charge −1 is stable by only 0.01 eV, which is within this method's error, so it may not be stable at all.", "The remaining notes are on the crystal's structure and ground state.", "The crystal lies 6 meV per atom above another structure of this formula, a measured one (COD 1540181) in space group F-43m."]}, "run_times": {"this_property": ["Our DFT code, r²SCAN single point, 2 runs (4 atoms): 5 s (108 k-points) and 8 s (486 k-points) on 4 vCPUs (AMD EPYC).", "Our DFT code, r²SCAN single point with band energies, 3 runs (4 atoms): from 5 s (108 k-points, bands at 3 k-points) to 9 s (108 k-points, bands at 64 k-points) on 4 vCPUs (AMD EPYC), summing to 21 s.", "Our DFT code, HSE06 single point with band energies (4 atoms, 108 k-points, bands at 2 k-points): 36 s on 16 vCPUs (AMD EPYC).", "Our DFT code, r²SCAN DFPT Γ-point phonons, permittivity and Born charges with their ground state (4 atoms, 196 k-points, 600-point k-mesh for the density and further k-points of its own for the field's response): 79 s on 4 vCPUs (AMD EPYC).", "pydefect, finite-size charge corrections, 29 runs: 2 to 3 s each on 4 vCPUs (AMD EPYC), summing to 75 s.", "Its runs, timed or not, include those on the perfect crystal, and the semilocal search for the defect's structures."]}}